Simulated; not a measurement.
{"formula": "Zr4Si3Sb5", "space_group": "P-4m2", "property": "orbital make-up of the electronic states", "method": {"name": "r²SCAN, with Löwdin's projections of the states", "program": "our DFT code", "known_error": "In our tests on 61 crystals, our DFT code and VASP agreed within 0.05 eV on a centre and 1 point on a share nine times in ten, but another choice of orbitals often changes a share by 10 to 60% of itself, and typically moves a centre by 0.1 eV, or by 0.3 for an early metal's d and 0.7 for a metal's p."}, "notes": ["Our DFT code projects the states on free atoms' orbitals, made orthogonal by Löwdin's method, and our own script averages over energy, so counts and shares are approximate.", "A shell's centre is the mean energy of the middle 80% of its filled states, over all its element's atoms, and its marks are the means around their 10% and 90% points. Its count includes its share of the bonds, so a formally empty shell has one too.", "Energies are from the Fermi level, and states are counted down to −17 eV. A shell may have gaps between its marks, so its centre is a mean and needn't be a level. Weight in a distant band can pull a mark far out, and the centre too.", "Densities of states are of both spins, and are converged to about 5%, except beside narrow peaks and in dips. Those at the Fermi level are averaged over about 0.1 eV, so beside a steep edge they take in its tail.", "The rest of the states lies in shells that aren't named, such as most elements' outer s, or in no orbital, as between the atoms. Most metals' empty p shells aren't projected on, so their neighbours' counts and shares take in part of that weight.", "These states are calculated without spin–orbit coupling, which would split Sb 5p."], "values": {"filled_shells": {"Zr 4d": {"electrons_per_atom": 3.3, "centre_eV": -2.18, "lower_mark_eV": -6.9, "upper_mark_eV": -0.5}, "Si 3p": {"electrons_per_atom": 2.8, "centre_eV": -3.13, "lower_mark_eV": null, "upper_mark_eV": -1.0}, "Sb 5s": {"electrons_per_atom": 1.6, "centre_eV": -9.45, "lower_mark_eV": -11.5, "upper_mark_eV": -5.7}, "Sb 5p": {"electrons_per_atom": 3.4, "centre_eV": -2.95, "lower_mark_eV": -6.4, "upper_mark_eV": -1.0}}, "states_at_the_fermi_level_per_eV_per_atom": 0.29, "mean_states_per_eV_per_atom_in_ranges_from_the_fermi_level": {"−1.5 to 0 eV": 0.63, "−0.3 to 0 eV": 0.31, "0 to 0.3 eV": 0.27, "0 to 1.5 eV": 0.29}, "shares_at_the_fermi_level_percent": {"Zr 4d": 56, "Sb 5p": 26, "Si 3p": 12, "Sb 5s": 1, "the rest": 5}, "states_at_the_fermi_level_per_eV_per_atom_of_its_element": {"Zr 4d": 0.49, "Si 3p": 0.14, "Sb 5s": 0.01, "Sb 5p": 0.18}}, "structure": {"cell": {"a": 3.84, "c": 17.342}, "sites": [["Zr", "2g", 0, 0.5, 0.1215], ["Zr", "2g", 0, 0.5, 0.6282], ["Si", "1a", 0, 0, 0], ["Si", "1b", 0.5, 0.5, 0], ["Si", "1c", 0.5, 0.5, 0.5], ["Sb", "1d", 0, 0, 0.5], ["Sb", "2g", 0, 0.5, 0.3019], ["Sb", "2g", 0, 0.5, 0.8108]], "relaxed_in": "r²SCAN", "starting_structure": "a calculated one from the Materials Project"}, "ground_state": {"method": "r²SCAN", "program": "our DFT code", "energy_above_hull_meV_per_atom": 27, "magnetic_order": "none"}, "notes_on_the_results": {"notes": ["Part of Si 3p lies far down, among the s bands, which pull its lower mark down to −8.1 eV, so that isn't given as a value.", "Within 1.5 eV of the Fermi level the density of states, per eV and atom and averaged over about 0.1 eV, is highest (1.21) at the lower end of that range. Within 1.5 eV of the Fermi level it is lowest (0.24) at +1.35 eV."]}, "run_times": {"this_property": ["Our DFT code, r²SCAN single point with density of states (12 atoms, 243 k-points, 1,156-point k-mesh for the density of states): 40 s on 16 vCPUs (AMD EPYC)."]}}